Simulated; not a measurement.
{"subject": "A step of wet etching: the Si–O bond of Si(OSiH₃)₂(OH)–OSiH₃, attacked in water by H₂O₂, keeping its O–O bond, with 3 further water molecules", "context": "The cluster is a free molecule that stands for one site of SiO₂, with no lattice to hold it. The etchant is met in peroxide baths. Clusters and etchants are crossed systematically, so this needn't be a workable etch, and one step's rate isn't a film's etch rate.", "cluster_smiles": "O[Si:1](O[SiH3])(O[SiH3])[O:2][SiH3]", "etchant_smiles": "[OH:3]O", "numbered_atoms": "1 is the centre, 2 leaves it, and 3 or an atom like it attacks. Protons on N, O, S and halogens are free to move, so the names are of the starting forms.", "total_charge": 0, "method": {"search": "A learned potential (OrbMol-v2), with a correction for the solvent that we fitted to DFT, searched at random for the complexes, intermediates and saddles, with protons passing directly or by way of the other molecules. It kept only paths on which the named etchant breaks the named bond, though a water may bind the centre too, and which leave the cluster's other bonds whole. So an attack by another of the molecules, on another bond or on a capping group may be faster. Most of that search ran on a quicker network that we taught to copy the potential, which then refined the lowest. All structures are closed shells, so no path by way of radicals, or of the solid's own electrons and holes, was searched.", "structures_and_vibrations": "B3LYP-D4 in PySCF, in a C-PCM continuum of water with SMD's radii (but at least 2 Å for metals), then converged the lowest candidates, followed each saddle downhill to both its ends by relaxations in short steps, and gave the vibrations, by differences of its forces. Its basis is def2-SVP on H to F, and def2-TZVP on heavier atoms without the main groups' f functions, with diffuse functions on N, chalcogens and halogens. Every structure, vibration and energy here is from DFT or beyond. ", "energies": "Final energies are single points by PySCF, in the def2-TZVPD basis with density fitting, in SMD's continuum of water at 25 °C, with SMD18's radii for Br and I and at least 2 Å for each metal. Elements past Kr have def2's scalar-relativistic core potentials, and there is no other relativity, no spin–orbit coupling and no counterpoise correction. The second continuum is C-PCM, with 1.2 times the van der Waals radii (1.32 Å for H, and at least 2.4 Å for metals) and no surface tensions. The values in a vacuum are on the same structures. There most ions with two or more negative charges don't bind their last electrons, which only the basis holds in. CCSD(T) is a composite estimate of its basis limit in a vacuum, with ωB97M-V's solvation energy added: Hartree–Fock in quadruple zeta, MP2's correlation extrapolated from triple and quadruple zeta (both by PySCF), and Psi4's DLPNO-CCSD(T) less its local MP2 in triple zeta, with its normal cut-offs, but for a tight one on pairs and looser ones on triples. The bases are jun-cc-pV(n+d)Z for H, B to F and Al to Cl, cc-pwCVnZ for the d block, and aug-cc-pwCVnZ less its highest diffuse shell for the heavier p block, with core potentials from Cu on. The d block's outer cores and the heavier p block's d shells are correlated, and other cores are frozen. On 14 small reactions of ours, the local approximation was 0.014 eV (0.6% of their mean size) from canonical CCSD(T) on average, and at most 0.04 eV (3%), and bound every complex a little too weakly.", "charges_and_bond_orders": "Charges, Wiberg's bond orders (both in intrinsic atomic orbitals) and frontier levels are ωB97M-V's in SMD. Atoms are numbered by their lines in that point's own structure, and angles are in degrees.", "free_energies": "A free energy adds to each method's energy the zero-point and thermal terms of a rigid rotor and harmonic oscillator, with Grimme's free-rotor entropy for soft modes, at 1 mol/L. Each state is the lowest arrangement that was found for it, with no symmetry number or entropy of conformers, so values are for one bond. Changes of conformer and of hydrogen bonds, the moves of protons away from an intermediate's centre or within the reactants' and products' complexes, and a metal's uptake of water are all taken to be fast.", "barriers_and_rates": "The barrier is the largest rise in free energy along the path, from the separate reactants, their complex, or any intermediate that is reached before that rise's top. B3LYP-D4, with estimated thermal terms, judges which minima off the path are so reached. But where such a minimum seemed deep enough to raise the barrier, and its way in lay within about 30 kJ/mol of that top, ωB97M-V at 25 °C settles it for all methods. Every method's barrier is along the path that is lowest by ωB97M-V, which needn't be its own lowest. Rates are Eyring's, with no tunnelling or recrossing. The continuum is that of pure water at 25 °C at every temperature, which is a rough stand-in for a hot or concentrated bath, and its own entropy is counted in the energy. Bringing molecules together costs a gas's entropy here, so a barrier from the separate reactants probably grows too fast with temperature, by roughly 15 kJ/mol in 100 K, and these rates give no reliable activation energy."}, "known_errors": "These calculations missed their check against measurements, in every method. On 31 measured rates of molecules in water, ωB97M-V's barriers are 13 kJ/mol (17%) off on average, which is over a hundredfold in rate. It orders 49 of 53 clearly different pairs of molecules' rates rightly, but its differences are about as far off as the measured ones are large. Against 19 etch rates of Si, Ge and their compounds, each taken as one site's barrier, it's 27 kJ/mol (30%) off, and orders only 16 of 21 clear pairs rightly, so it doesn't predict selectivities. Its 22 activation energies are 30 kJ/mol (51%) too low on average. No molecule tested an oxidation, fluoride's attack on Si, or any bond of Si or Ge but Si–O, and nothing tested HfO₂, ZrO₂, a low-k film or any III–V compound but AlN. For Si–O bonds, ωB97M-V's barriers are 13 kJ/mol (19%) too high on average for four methylsiloxanes with H₃O⁺ and OH⁻, but 30 (30%) too low against six etch rates of silica. In our own tests, three new searches in place of the one, with an earlier and less thorough way of following them up, moved 102 barriers by 4 kJ/mol (6%) on average, 13 of them by over 10, and by at most 26. Converging and vibrating the structures again in a triple-zeta basis on every atom moved 21 smaller cases' barriers by 1.2 kJ/mol (1.4%) on average, and by at most 4. The forces leave out the grid's response. Adding it, on a finer grid, moved 34 structures' free energies by 0.3 kJ/mol on average (0.4% of a typical barrier), and by at most 3.", "separate_reactants": {"about": "The zero of every level is the cluster alone at 1 mol/L, and the etchant together with its waters at 1 mol/L, each in the continuum.", "cluster": {"centre": "Si2", "centre's_charge": 1.96, "centre's_neighbours": [{"atoms": "Si2–O7", "group": "O(Si), which leaves", "length_ang": 1.622, "bond_order": 0.72, "charge": -1.02, "hydrogen_bonds_accepted": 0}, {"atoms": "Si2–O1", "group": "OH", "length_ang": 1.63, "bond_order": 0.76, "charge": -0.91, "hydrogen_bonds_accepted": 0, "angle_from_the_leaving_atom": 111}, {"atoms": "Si2–O3", "group": "O(Si)", "length_ang": 1.622, "bond_order": 0.72, "charge": -1.02, "hydrogen_bonds_accepted": 0, "angle_from_the_leaving_atom": 109}, {"atoms": "Si2–O5", "group": "O(Si)", "length_ang": 1.616, "bond_order": 0.73, "charge": -1.02, "hydrogen_bonds_accepted": 0, "angle_from_the_leaving_atom": 110}], "highest_filled_eV": -11.045, "lowest_empty_eV": 0.694}, "etchant_with_its_waters": {"molecules": "H₂O₂ + 3 H₂O", "highest_filled_eV": -10.452}}, "mechanism": "associative: the centre takes a new group, and the bond breaks afterwards", "lowest_path_found": [{"point": "the reactants' complex", "molecules": "Si₄H₁₀O₄ + H₂O₂ + 3 H₂O", "free_energy_at_25_C_kJ_per_mol": {"ωB97M-V": 25.4, "PBE0-D3(BJ)": 21.5, "r²SCAN-D4": 18.6, "LC-ωPBE-D3(BJ)": 27.0, "ωB97M-V in C-PCM": 25.5}, "energy_without_thermal_terms_by_ωB97M-V_kJ_per_mol": -38.6, "centre": "Si2", "centre's_charge": 1.93, "centre's_neighbours": [{"atoms": "Si2–O7", "group": "O(Si), which leaves", "length_ang": 1.616, "bond_order": 0.73, "charge": -1.01, "hydrogen_bonds_accepted": 0}, {"atoms": "Si2–O1", "group": "OH", "length_ang": 1.615, "bond_order": 0.81, "charge": -0.93, "hydrogen_bonds_accepted": 0, "angle_from_the_leaving_atom": 109}, {"atoms": "Si2–O3", "group": "O(Si)", "length_ang": 1.63, "bond_order": 0.71, "charge": -1.01, "hydrogen_bonds_accepted": 1, "angle_from_the_leaving_atom": 110}, {"atoms": "Si2–O5", "group": "O(Si)", "length_ang": 1.637, "bond_order": 0.7, "charge": -1.01, "hydrogen_bonds_accepted": 1, "angle_from_the_leaving_atom": 109}]}, {"point": "saddle 1", "what": "Between the two ends of its descents, Si2–O10 forms and H14 moves from O10 to O11.", "unstable_mode_per_cm": "324i", "that_mode_mostly_changes": ["O10–H14", "O11–H14"], "free_energy_at_25_C_kJ_per_mol": {"ωB97M-V": 73.6, "PBE0-D3(BJ)": 73.4, "r²SCAN-D4": 61.3, "LC-ωPBE-D3(BJ)": 73.9, "ωB97M-V in C-PCM": 80.2}, "energy_without_thermal_terms_by_ωB97M-V_kJ_per_mol": 9.8, "note": "By ωB97M-V, with the thermal terms, it lies under a neighbouring minimum, and so is no barrier from that side.", "centre": "Si2", "centre's_charge": 1.86, "centre's_neighbours": [{"atoms": "Si2–O7", "group": "O(Si), which leaves", "length_ang": 1.718, "bond_order": 0.57, "charge": -1.02, "hydrogen_bonds_accepted": 0}, {"atoms": "Si2–O1", "group": "OH", "length_ang": 1.662, "bond_order": 0.73, "charge": -0.89, "hydrogen_bonds_accepted": 0, "angle_from_the_leaving_atom": 93}, {"atoms": "Si2–O3", "group": "O(Si)", "length_ang": 1.677, "bond_order": 0.65, "charge": -1.0, "hydrogen_bonds_accepted": 1, "angle_from_the_leaving_atom": 94}, {"atoms": "Si2–O5", "group": "O(Si)", "length_ang": 1.659, "bond_order": 0.67, "charge": -1.01, "hydrogen_bonds_accepted": 0, "angle_from_the_leaving_atom": 95}, {"atoms": "Si2–O10", "group": "O(O)", "length_ang": 1.937, "bond_order": 0.39, "charge": -0.44, "hydrogen_bonds_accepted": 1, "angle_from_the_leaving_atom": 176}], "other_changing_bonds": [{"atoms": "O10–H14", "length_ang": 1.25, "bond_order": 0.38}, {"atoms": "O11–H14", "length_ang": 1.166, "bond_order": 0.46}], "other_imaginary_modes_counted_as_real_per_cm": ["62i"]}, {"point": "intermediate 1", "what": "an adduct", "molecules": "Si₄H₁₁O₆⁻ + H₃O⁺ + 2 H₂O", "free_energy_at_25_C_kJ_per_mol": {"ωB97M-V": 74.0, "PBE0-D3(BJ)": 73.3, "r²SCAN-D4": 62.2, "LC-ωPBE-D3(BJ)": 73.8, "ωB97M-V in C-PCM": 81.4}, "energy_without_thermal_terms_by_ωB97M-V_kJ_per_mol": 5.0, "centre": "Si2", "centre's_charge": 1.85, "centre's_neighbours": [{"atoms": "Si2–O7", "group": "O(Si), which leaves", "length_ang": 1.722, "bond_order": 0.57, "charge": -1.02, "hydrogen_bonds_accepted": 0}, {"atoms": "Si2–O1", "group": "OH", "length_ang": 1.666, "bond_order": 0.73, "charge": -0.9, "hydrogen_bonds_accepted": 0, "angle_from_the_leaving_atom": 93}, {"atoms": "Si2–O3", "group": "O(Si)", "length_ang": 1.691, "bond_order": 0.63, "charge": -1.0, "hydrogen_bonds_accepted": 1, "angle_from_the_leaving_atom": 93}, {"atoms": "Si2–O5", "group": "O(Si)", "length_ang": 1.661, "bond_order": 0.67, "charge": -1.01, "hydrogen_bonds_accepted": 0, "angle_from_the_leaving_atom": 95}, {"atoms": "Si2–O10", "group": "O(O)", "length_ang": 1.894, "bond_order": 0.43, "charge": -0.48, "hydrogen_bonds_accepted": 1, "angle_from_the_leaving_atom": 177}]}, {"point": "saddle 2", "what": "Between the two ends of its descents, H27 moves from O11 to O7.", "unstable_mode_per_cm": "538i", "that_mode_mostly_changes": ["O7–H27", "O11–H27"], "free_energy_at_25_C_kJ_per_mol": {"ωB97M-V": 84.6, "PBE0-D3(BJ)": 85.6, "r²SCAN-D4": 71.3, "LC-ωPBE-D3(BJ)": 84.2, "ωB97M-V in C-PCM": 87.2}, "energy_without_thermal_terms_by_ωB97M-V_kJ_per_mol": 18.8, "centre": "Si2", "centre's_charge": 1.85, "centre's_neighbours": [{"atoms": "Si2–O7", "group": "O(Si), which leaves", "length_ang": 1.844, "bond_order": 0.43, "charge": -0.91, "hydrogen_bonds_accepted": 1}, {"atoms": "Si2–O1", "group": "OH", "length_ang": 1.666, "bond_order": 0.72, "charge": -0.9, "hydrogen_bonds_accepted": 0, "angle_from_the_leaving_atom": 86}, {"atoms": "Si2–O3", "group": "O(Si)", "length_ang": 1.648, "bond_order": 0.68, "charge": -1.0, "hydrogen_bonds_accepted": 0, "angle_from_the_leaving_atom": 89}, {"atoms": "Si2–O5", "group": "O(Si)", "length_ang": 1.665, "bond_order": 0.67, "charge": -1.01, "hydrogen_bonds_accepted": 0, "angle_from_the_leaving_atom": 91}, {"atoms": "Si2–O10", "group": "O(O)", "length_ang": 1.797, "bond_order": 0.52, "charge": -0.54, "hydrogen_bonds_accepted": 1, "angle_from_the_leaving_atom": 173}], "other_changing_bonds": [{"atoms": "O7–H27", "length_ang": 1.218, "bond_order": 0.4}, {"atoms": "O11–H27", "length_ang": 1.198, "bond_order": 0.43}]}, {"point": "intermediate 2", "what": "an adduct", "molecules": "Si₄H₁₂O₆ + 3 H₂O", "free_energy_at_25_C_kJ_per_mol": {"ωB97M-V": 81.1, "PBE0-D3(BJ)": 86.8, "r²SCAN-D4": 75.6, "LC-ωPBE-D3(BJ)": 86.5, "ωB97M-V in C-PCM": 79.9}, "energy_without_thermal_terms_by_ωB97M-V_kJ_per_mol": 11.9, "note": "It's the same molecule as intermediate 3, but for its conformer and any protons away from the centre, with a like group named as the one that leaves. So no saddle need be crossed between them.", "centre": "Si2", "centre's_charge": 1.87, "centre's_neighbours": [{"atoms": "Si2–O7", "group": "OH(Si), which leaves", "length_ang": 1.949, "bond_order": 0.35, "charge": -0.84, "hydrogen_bonds_accepted": 0}, {"atoms": "Si2–O1", "group": "OH", "length_ang": 1.662, "bond_order": 0.71, "charge": -0.89, "hydrogen_bonds_accepted": 1, "angle_from_the_leaving_atom": 86}, {"atoms": "Si2–O3", "group": "O(Si)", "length_ang": 1.641, "bond_order": 0.7, "charge": -1.01, "hydrogen_bonds_accepted": 0, "angle_from_the_leaving_atom": 86}, {"atoms": "Si2–O5", "group": "O(Si)", "length_ang": 1.655, "bond_order": 0.66, "charge": -1.0, "hydrogen_bonds_accepted": 0, "angle_from_the_leaving_atom": 83}, {"atoms": "Si2–O10", "group": "O(O)", "length_ang": 1.758, "bond_order": 0.57, "charge": -0.57, "hydrogen_bonds_accepted": 0, "angle_from_the_leaving_atom": 172}], "imaginary_modes_counted_as_real_per_cm": ["12i"]}, {"point": "saddle 3", "what": "Between the two ends of its descents, Si2–O7 breaks.", "unstable_mode_per_cm": "118i", "that_mode_mostly_changes": ["Si2–O7"], "free_energy_at_25_C_kJ_per_mol": {"ωB97M-V": 84.4, "PBE0-D3(BJ)": 91.5, "r²SCAN-D4": 81.0, "LC-ωPBE-D3(BJ)": 92.3, "ωB97M-V in C-PCM": 83.1}, "energy_without_thermal_terms_by_ωB97M-V_kJ_per_mol": 15.6, "centre": "Si2", "centre's_charge": 1.89, "centre's_neighbours": [{"atoms": "Si2–O7", "group": "OH(Si), which leaves", "length_ang": 2.272, "bond_order": 0.2, "charge": -0.87, "hydrogen_bonds_accepted": 0}, {"atoms": "Si2–O1", "group": "OH", "length_ang": 1.645, "bond_order": 0.74, "charge": -0.88, "hydrogen_bonds_accepted": 1, "angle_from_the_leaving_atom": 81}, {"atoms": "Si2–O3", "group": "O(Si)", "length_ang": 1.623, "bond_order": 0.72, "charge": -1.01, "hydrogen_bonds_accepted": 0, "angle_from_the_leaving_atom": 82}, {"atoms": "Si2–O5", "group": "O(Si)", "length_ang": 1.63, "bond_order": 0.7, "charge": -1.0, "hydrogen_bonds_accepted": 0, "angle_from_the_leaving_atom": 79}, {"atoms": "Si2–O10", "group": "O(O)", "length_ang": 1.723, "bond_order": 0.6, "charge": -0.57, "hydrogen_bonds_accepted": 0, "angle_from_the_leaving_atom": 173}]}, {"point": "the products' complex", "molecules": "Si₃H₈O₅ + SiH₄O + 3 H₂O", "free_energy_at_25_C_kJ_per_mol": {"ωB97M-V": 46.6, "PBE0-D3(BJ)": 42.4, "r²SCAN-D4": 37.1, "LC-ωPBE-D3(BJ)": 50.6, "ωB97M-V in C-PCM": 45.0}, "energy_without_thermal_terms_by_ωB97M-V_kJ_per_mol": -15.8, "centre": "Si2", "centre's_charge": 1.95, "centre's_neighbours": [{"atoms": "Si2–O7", "group": "OH(Si), which leaves", "length_ang": 4.265, "bond_order": 0, "charge": -0.9, "hydrogen_bonds_accepted": 1}, {"atoms": "Si2–O1", "group": "OH", "length_ang": 1.614, "bond_order": 0.81, "charge": -0.93, "hydrogen_bonds_accepted": 0}, {"atoms": "Si2–O3", "group": "O(Si)", "length_ang": 1.613, "bond_order": 0.75, "charge": -1.01, "hydrogen_bonds_accepted": 0}, {"atoms": "Si2–O5", "group": "O(Si)", "length_ang": 1.612, "bond_order": 0.74, "charge": -1.01, "hydrogen_bonds_accepted": 0}, {"atoms": "Si2–O9", "group": "O(O)", "length_ang": 1.681, "bond_order": 0.64, "charge": -0.55, "hydrogen_bonds_accepted": 1}]}], "barrier": {"at_25_C_kJ_per_mol": {"ωB97M-V": 84.6, "PBE0-D3(BJ)": 91.5, "r²SCAN-D4": 81.0, "LC-ωPBE-D3(BJ)": 92.3, "ωB97M-V in C-PCM": 87.2}, "range_over_the_methods_kJ_per_mol": 11.3, "that_range_as_percent_of_ωB97M-V's_barrier": 13, "by_ωB97M-V_it_runs": "from the separate reactants to saddle 2", "its_parts_by_ωB97M-V_kJ_per_mol": {"energy_in_a_vacuum": -22.2, "the_continuum": 41.0, "zero_point_energy": 1.6, "thermal_enthalpy": -5.8, "minus_T_times_entropy": 70.0}, "the_same_rise_by_the_structures'_B3LYP-D4_kJ_per_mol": 90.1}, "rates": [{"celsius": 25, "barrier_by_ωB97M-V_kJ_per_mol": 84.6, "log10_of_the_rate_per_second_with_1_mol_per_L_of_etchant": {"ωB97M-V": -2.0, "PBE0-D3(BJ)": -3.2, "r²SCAN-D4": -1.4, "LC-ωPBE-D3(BJ)": -3.4, "ωB97M-V in C-PCM": -2.5}, "log10_of_the_dilute_rate_constant_from_the_separate_reactants_by_ωB97M-V_L_per_mol_s": -2.0}, {"celsius": 80, "barrier_by_ωB97M-V_kJ_per_mol": 97.0, "log10_of_the_rate_per_second_with_1_mol_per_L_of_etchant": {"ωB97M-V": -1.5, "PBE0-D3(BJ)": -2.4, "r²SCAN-D4": -0.8, "LC-ωPBE-D3(BJ)": -2.5, "ωB97M-V in C-PCM": -1.9}}], "another_path": {"mechanism": "associative: the centre takes a new group, and the bond breaks afterwards", "points": ["the reactants' complex", "saddle 1", "intermediate 1", {"point": "saddle 4", "what": "Between the two ends of its descents, H24 moves from O11 to O3.", "unstable_mode_per_cm": "446i", "that_mode_mostly_changes": ["O11–H24", "O3–H24"], "free_energy_at_25_C_kJ_per_mol": {"ωB97M-V": 88.2, "PBE0-D3(BJ)": 86.8, "r²SCAN-D4": 75.9, "LC-ωPBE-D3(BJ)": 87.8, "ωB97M-V in C-PCM": 89.3}, "energy_without_thermal_terms_by_ωB97M-V_kJ_per_mol": 22.3, "centre": "Si2", "centre's_charge": 1.86, "centre's_neighbours": [{"atoms": "Si2–O7", "group": "O(Si), which leaves", "length_ang": 1.658, "bond_order": 0.66, "charge": -1.0, "hydrogen_bonds_accepted": 0}, {"atoms": "Si2–O1", "group": "OH", "length_ang": 1.669, "bond_order": 0.72, "charge": -0.86, "hydrogen_bonds_accepted": 1, "angle_from_the_leaving_atom": 126}, {"atoms": "Si2–O3", "group": "OH(Si)", "length_ang": 1.848, "bond_order": 0.44, "charge": -0.89, "hydrogen_bonds_accepted": 0, "angle_from_the_leaving_atom": 86}, {"atoms": "Si2–O5", "group": "O(Si)", "length_ang": 1.672, "bond_order": 0.65, "charge": -1.01, "hydrogen_bonds_accepted": 1, "angle_from_the_leaving_atom": 119}, {"atoms": "Si2–O9", "group": "O(O)", "length_ang": 1.775, "bond_order": 0.55, "charge": -0.56, "hydrogen_bonds_accepted": 0, "angle_from_the_leaving_atom": 88}], "other_changing_bonds": [{"atoms": "O3–H24", "length_ang": 1.166, "bond_order": 0.45}, {"atoms": "O11–H24", "length_ang": 1.258, "bond_order": 0.38}], "other_imaginary_modes_counted_as_real_per_cm": ["13i"]}, {"point": "intermediate 3", "what": "an adduct", "molecules": "Si₄H₁₂O₆ + 3 H₂O", "free_energy_at_25_C_kJ_per_mol": {"ωB97M-V": 82.8, "PBE0-D3(BJ)": 84.6, "r²SCAN-D4": 76.4, "LC-ωPBE-D3(BJ)": 83.6, "ωB97M-V in C-PCM": 82.5}, "energy_without_thermal_terms_by_ωB97M-V_kJ_per_mol": 15.1, "note": "It's the same molecule as intermediate 2, but for its conformer and any protons away from the centre, with a like group named as the one that leaves. So no saddle need be crossed between them.", "centre": "Si2", "centre's_charge": 1.87, "centre's_neighbours": [{"atoms": "Si2–O7", "group": "O(Si), which leaves", "length_ang": 1.651, "bond_order": 0.66, "charge": -1.0, "hydrogen_bonds_accepted": 0}, {"atoms": "Si2–O1", "group": "OH", "length_ang": 1.667, "bond_order": 0.71, "charge": -0.87, "hydrogen_bonds_accepted": 1, "angle_from_the_leaving_atom": 122}, {"atoms": "Si2–O3", "group": "OH(Si)", "length_ang": 1.925, "bond_order": 0.37, "charge": -0.84, "hydrogen_bonds_accepted": 0, "angle_from_the_leaving_atom": 84}, {"atoms": "Si2–O5", "group": "O(Si)", "length_ang": 1.647, "bond_order": 0.69, "charge": -1.01, "hydrogen_bonds_accepted": 0, "angle_from_the_leaving_atom": 120}, {"atoms": "Si2–O9", "group": "O(O)", "length_ang": 1.757, "bond_order": 0.56, "charge": -0.56, "hydrogen_bonds_accepted": 0, "angle_from_the_leaving_atom": 90}]}, "intermediate 2", "saddle 3", "the products' complex"], "barrier_at_25_C_kJ_per_mol": {"ωB97M-V": 88.2, "PBE0-D3(BJ)": 91.5, "r²SCAN-D4": 81.0, "LC-ωPBE-D3(BJ)": 92.3, "ωB97M-V in C-PCM": 89.3}}, "net_reaction": {"about": "That bond's reaction with the neutral reagent, between separate molecules in the continuum with no explicit water, each at 1 mol/L but for water, which is pure. Against eight measured equilibria, ωB97M-V's net reactions are 28 kJ/mol (109%) too favourable for the four in which HF replaces a borate's OH, and 6 (47%) off on average for the rest.", "smiles": "OO + O[Si](O[SiH3])(O[SiH3])O[SiH3] >> OO[Si](O)(O[SiH3])O[SiH3] + O[SiH3]", "free_energy_at_25_C_kJ_per_mol": {"ωB97M-V": 28.9, "PBE0-D3(BJ)": 32.4, "r²SCAN-D4": 26.4, "LC-ωPBE-D3(BJ)": 35.0, "CCSD(T)": 30.0, "ωB97M-V in C-PCM": 28.4}, "energy_without_thermal_terms_by_ωB97M-V_kJ_per_mol": 30.2}, "other_saddles_or_held_points": {"about": "These are the structures' own B3LYP-D4 energies, with no thermal terms, above the reactants' complex. None is on the paths above.", "list": [{"between": ["intermediate 1", "an adduct"], "is_a_saddle": true, "energy_kJ_per_mol": 76.8, "changing_bonds_ang": ["O–H 1.16", "O–H 1.25"]}, {"between": ["intermediate 3", "an adduct"], "is_a_saddle": true, "energy_kJ_per_mol": 93.9, "changing_bonds_ang": ["O–H 1.37", "O–H 1.66", "O–H 1.09"]}]}, "starts_in_the_search": 10727, "series": ["Si–OSiH₃, with OH or OSiH₃ on the centre, in which what changes is the number of OSiH₃ groups on the centre", "Si(OSiH₃)₂R–OSiH₃, in which what changes is the group R on the centre", "Si(OH)–OSiH₃, with OSiH₃ or NHSiH₃ on the centre, in which what changes is the number of NHSiH₃ groups on the centre", "M(OSiH₃)₂(OH)–OSiH₃, in which what changes is the element M", "Si(OSiH₃)₂(OH)–OSiH₃ with each etchant"], "structures_ang": {"the separate cluster": ["O -2.136 1.673 -0.412", "Si -0.853 0.694 -0.181", "O -0.679 -0.334 -1.424", "Si -0.400 -1.881 -1.924", "O -1.164 -0.119 1.180", "Si -0.639 -0.753 2.608", "O 0.509 1.562 -0.025", "Si 2.131 1.660 -0.311", "H -2.162 2.243 -1.194", "H -0.120 -2.741 -0.749", "H 0.766 -1.879 -2.837", "H -1.598 -2.378 -2.639", "H -0.802 -2.225 2.562", "H 0.788 -0.408 2.813", "H -1.459 -0.191 3.706", "H 2.403 2.894 -1.083", "H 2.575 0.473 -1.080", "H 2.839 1.712 0.989"], "the reactants' complex": ["O 0.033 -0.987 1.659", "Si 0.962 -0.117 0.665", "O 0.630 1.473 0.809", "Si 1.244 2.962 0.415", "O 0.702 -0.510 -0.903", "Si 1.086 -1.709 -1.990", "O 2.516 -0.383 1.019", "Si 3.710 -0.747 2.095", "O -2.424 -1.724 0.952", "O -3.419 -0.797 1.428", "O -2.371 1.570 0.748", "O -1.593 0.932 -1.834", "O -2.703 -1.585 -1.680", "H -0.896 -1.234 1.393", "H 2.521 3.176 1.135", "H 1.474 3.035 -1.047", "H 0.245 3.970 0.828", "H 0.442 -1.350 -3.271", "H 2.557 -1.772 -2.150", "H 0.577 -3.009 -1.498", "H 3.302 -1.908 2.921", "H 3.964 0.423 2.967", "H 4.929 -1.076 1.323", "H -2.556 -1.717 -0.045", "H -3.016 0.096 1.215", "H -1.493 1.670 1.153", "H -2.168 1.453 -0.209", "H -0.679 0.630 -1.663", "H -1.541 1.524 -2.600", "H -3.627 -1.626 -1.971", "H -2.410 -0.662 -1.866"], "saddle 1": ["O -0.297 1.384 2.211", "Si 0.095 0.466 0.882", "O 1.412 0.893 -0.064", "Si 3.023 0.801 0.321", "O -0.938 -0.652 0.221", "Si -0.874 -2.294 0.113", "O 0.985 -0.669 1.815", "Si 1.162 -1.071 3.386", "O -0.480 3.008 -0.237", "O -0.988 1.660 -0.193", "O -1.382 1.082 -2.506", "O 1.036 0.065 -2.742", "O -3.349 -0.697 -2.655", "H -1.213 1.354 -1.384", "H 3.274 1.311 1.688", "H 3.533 -0.584 0.196", "H 3.729 1.660 -0.660", "H 0.398 -2.741 -0.505", "H -2.003 -2.706 -0.758", "H -1.036 -2.939 1.438", "H 1.948 -2.330 3.452", "H -0.148 -1.299 4.051", "H 1.894 -0.023 4.145", "H -1.269 3.527 -0.001", "H -4.170 -0.338 -2.281", "H -0.526 0.624 -2.758", "H 1.218 0.324 -1.812", "H -0.845 2.164 2.050", "H 1.078 -0.904 -2.745", "H -2.116 0.402 -2.560", "H -3.153 -1.478 -2.111"], "intermediate 1": ["O -0.368 1.425 2.295", "Si 0.010 0.538 0.937", "O 1.345 0.987 0.001", "Si 2.957 0.803 0.367", "O -1.030 -0.584 0.288", "Si -0.963 -2.225 0.185", "O 0.923 -0.611 1.838", "Si 1.116 -1.041 3.400", "O -0.393 3.044 -0.222", "O -1.005 1.740 -0.116", "O -1.503 1.111 -2.441", "O 0.898 0.144 -2.688", "O -3.466 -0.611 -2.488", "H -1.337 1.385 -1.406", "H 3.249 1.251 1.747", "H 3.398 -0.598 0.178", "H 3.686 1.668 -0.592", "H 0.296 -2.672 -0.458", "H -2.108 -2.642 -0.664", "H -1.100 -2.870 1.513", "H 1.906 -2.299 3.435", "H -0.186 -1.285 4.074", "H 1.853 -0.006 4.170", "H 0.526 2.811 -0.470", "H -3.718 -0.894 -3.382", "H -0.633 0.660 -2.693", "H 1.114 0.411 -1.768", "H -0.933 2.195 2.140", "H 0.955 -0.824 -2.688", "H -2.242 0.421 -2.475", "H -3.245 -1.433 -2.018"], "saddle 2": ["O 1.234 1.200 0.887", "Si 0.163 -0.064 0.719", "O -0.910 -0.438 1.913", "Si -1.273 -1.518 3.094", "O 0.004 -0.960 -0.675", "Si -1.106 -1.188 -1.868", "O -1.032 1.185 0.075", "Si -2.490 1.611 0.772", "O 1.082 -2.539 1.261", "O 1.483 -1.150 1.272", "O 0.029 2.480 -1.665", "O 2.093 1.116 -2.458", "O 3.211 -0.852 -0.894", "H 2.125 0.959 1.179", "H -0.099 -1.809 3.952", "H -1.796 -2.777 2.513", "H -2.332 -0.899 3.928", "H -0.741 -2.440 -2.572", "H -2.469 -1.325 -1.299", "H -1.094 -0.066 -2.835", "H -2.299 2.133 2.143", "H -3.028 2.689 -0.093", "H -3.431 0.471 0.778", "H 4.097 -0.617 -0.580", "H 2.684 -1.016 -0.076", "H -0.558 2.545 -2.437", "H -0.536 1.864 -0.806", "H 2.830 1.680 -2.736", "H 0.850 1.956 -1.967", "H 2.492 0.436 -1.856", "H 0.815 -2.669 0.328"], "intermediate 2": ["O 0.594 0.865 0.809", "Si -0.244 -0.447 0.227", "O 0.110 -0.894 -1.311", "Si 1.253 -1.524 -2.302", "O -1.611 -0.970 0.999", "Si -2.119 -2.144 2.038", "O -1.472 0.843 -0.565", "Si -3.070 1.078 -0.087", "O 2.043 -1.772 0.606", "O 0.667 -1.699 1.059", "O 1.828 2.429 -1.097", "O 2.760 0.182 2.396", "O -0.479 2.215 -2.473", "H 1.323 0.663 1.437", "H 1.500 -2.958 -2.018", "H 2.522 -0.764 -2.217", "H 0.727 -1.409 -3.686", "H -1.894 -3.491 1.464", "H -1.426 -2.033 3.343", "H -3.572 -1.932 2.236", "H -3.133 1.407 1.350", "H -3.526 2.239 -0.888", "H -3.904 -0.097 -0.409", "H -0.346 1.677 -3.269", "H 0.429 2.369 -2.098", "H 1.995 3.314 -0.740", "H -1.103 1.385 -1.359", "H 3.563 0.720 2.314", "H 1.429 1.918 -0.352", "H 2.660 0.005 3.345", "H 2.496 -1.175 1.247"], "saddle 3": ["O 0.476 0.908 0.949", "Si -0.094 -0.532 0.395", "O 0.329 -0.899 -1.129", "Si 1.569 -1.329 -2.116", "O -1.525 -1.082 0.947", "Si -2.197 -2.324 1.801", "O -1.534 0.856 -0.684", "Si -3.183 0.653 -0.641", "O 2.242 -1.563 0.983", "O 0.832 -1.654 1.316", "O 1.735 2.549 -0.903", "O 2.509 0.529 2.742", "O -0.341 2.181 -2.617", "H 1.158 0.842 1.661", "H 1.987 -2.728 -1.859", "H 2.723 -0.418 -1.941", "H 1.071 -1.223 -3.509", "H -1.817 -3.625 1.201", "H -1.752 -2.274 3.214", "H -3.665 -2.149 1.733", "H -3.678 0.888 0.732", "H -3.776 1.659 -1.559", "H -3.582 -0.699 -1.097", "H -0.063 1.617 -3.355", "H 0.486 2.377 -2.107", "H 1.775 3.450 -0.549", "H -1.120 1.340 -1.462", "H 3.252 1.153 2.713", "H 1.303 2.014 -0.197", "H 2.323 0.389 3.684", "H 2.557 -0.907 1.651"], "the products' complex": ["O -0.249 1.885 -0.713", "Si -1.141 0.896 0.198", "O -2.593 1.566 0.410", "Si -4.038 2.017 -0.252", "O -0.452 0.550 1.613", "Si -0.435 -0.307 3.025", "O 2.685 -0.984 0.106", "Si 3.367 -0.564 1.555", "O -1.303 -0.626 -0.498", "O -1.976 -0.518 -1.781", "O 0.603 -2.596 -0.125", "O 1.900 0.749 -1.801", "O 0.162 -0.745 -3.313", "H 0.053 -0.347 -4.191", "H -3.809 2.686 -1.554", "H -4.889 0.820 -0.443", "H -4.687 2.952 0.694", "H 0.133 0.558 4.082", "H 0.407 -1.512 2.849", "H -1.817 -0.707 3.378", "H 3.519 -1.754 2.428", "H 2.550 0.450 2.267", "H 4.694 0.017 1.244", "H 0.598 1.538 -1.109", "H -1.198 -0.603 -2.416", "H 1.908 -1.619 0.076", "H 0.374 -3.047 0.702", "H 2.291 0.142 -1.120", "H -0.138 -1.969 -0.286", "H 2.633 1.270 -2.162", "H 0.847 -0.196 -2.861"], "saddle 4": ["O 0.048 -0.812 1.693", "Si -0.614 -0.527 0.187", "O 0.121 1.167 0.272", "Si -0.726 2.604 0.104", "O 0.384 -0.918 -1.096", "Si 0.360 -0.583 -2.713", "O -2.052 0.236 -0.127", "Si -3.628 -0.074 -0.499", "O -1.504 -2.062 0.134", "O -0.638 -3.203 0.359", "O 2.493 1.241 0.760", "O 3.094 -1.183 -0.224", "O 1.878 0.503 3.257", "H -0.080 -1.722 2.001", "H -1.751 2.753 1.159", "H -1.325 2.730 -1.240", "H 0.306 3.655 0.277", "H -0.874 -1.127 -3.329", "H 1.552 -1.225 -3.312", "H 0.410 0.882 -2.938", "H -4.279 1.241 -0.708", "H -3.727 -0.873 -1.743", "H -4.306 -0.785 0.610", "H 1.268 1.220 0.471", "H 2.456 1.079 1.743", "H 2.863 0.398 0.374", "H -0.179 -3.300 -0.496", "H 2.185 -1.292 -0.572", "H 1.135 0.041 2.797", "H 3.672 -1.254 -0.999", "H 1.458 1.188 3.799"], "intermediate 3": ["O 0.200 -1.190 1.295", "Si -0.730 -1.006 -0.076", "O 0.332 0.567 -0.397", "Si -0.280 2.138 -0.532", "O -0.144 -1.677 -1.460", "Si 0.490 -1.265 -2.921", "O -2.000 0.048 -0.136", "Si -3.649 0.072 -0.153", "O -1.847 -2.319 0.264", "O -1.166 -3.596 0.348", "O 2.819 0.306 -0.180", "O 3.179 1.708 2.066", "O 0.788 0.858 3.048", "H -0.014 -1.984 1.809", "H -0.964 2.546 0.710", "H -1.165 2.243 -1.707", "H 0.928 2.972 -0.734", "H 1.927 -0.926 -2.795", "H -0.237 -0.106 -3.493", "H 0.340 -2.436 -3.816", "H -4.049 1.484 -0.354", "H -4.172 -0.754 -1.267", "H -4.196 -0.417 1.134", "H 1.372 0.458 -0.325", "H 3.290 0.718 -0.921", "H 3.064 0.833 0.633", "H -0.928 -3.773 -0.582", "H 3.871 1.388 2.665", "H 0.538 0.145 2.414", "H 2.321 1.444 2.490", "H 0.085 1.521 2.974"]}, "run_times": ["search by a learned potential (OrbMol-v2) plus a model of solvation (31 atoms): 586 s on 32 vCPUs (AMD EPYC).", "convergence of saddles, with the descents to their ends, by B3LYP-D4 in C-PCM water, in PySCF, 7 runs (31 atoms): 503 to 1,283 s each on 16 vCPUs (AMD EPYC, Intel Xeon).", "relaxation of the lowest candidates by B3LYP-D4 in C-PCM water, in PySCF, 5 runs (31 atoms): 341 to 786 s each on 16 vCPUs (AMD EPYC, Intel Xeon).", "vibrations by B3LYP-D4 in C-PCM water, in PySCF, 9 runs (31 atoms): 760 to 1,279 s each on 32 vCPUs (AMD EPYC, Intel Xeon).", "def2-TZVPD single points in PySCF, in four functionals in SMD water, and in ωB97M-V also in C-PCM and a vacuum, 13 runs (31 atoms): 685 to 1,000 s each on 8 vCPUs (AMD EPYC, Intel Xeon).", "search by a learned potential (OrbMol-v2) plus a model of solvation, 3 runs (13 to 18 atoms): 106 to 213 s each on 16 vCPUs (AMD EPYC).", "relaxation of the lowest candidates by B3LYP-D4 in C-PCM water, in PySCF, 2 runs (16 to 18 atoms): 195 to 395 s each on 8 vCPUs (AMD EPYC).", "vibrations by B3LYP-D4 in C-PCM water, in PySCF, 2 runs (16 to 18 atoms): 197 to 315 s each on 16 vCPUs (AMD EPYC).", "relaxation of the lowest candidates by B3LYP-D4 in C-PCM water, in PySCF, 3 runs (4 to 13 atoms): 17 to 130 s each on 4 vCPUs (AMD EPYC).", "vibrations by B3LYP-D4 in C-PCM water, in PySCF, 3 runs (4 to 13 atoms): 13 to 184 s each on 4 vCPUs (AMD EPYC, Intel Xeon).", "search by a learned potential (OrbMol-v2) plus a model of solvation, 2 runs (4 to 6 atoms): 18 to 60 s each on 4 vCPUs (AMD EPYC).", "def2-TZVPD single points in PySCF, in four functionals in SMD water, and in ωB97M-V also in C-PCM and a vacuum, 5 runs (4 to 18 atoms): 22 to 366 s each on 4 vCPUs (AMD EPYC, Intel Xeon)."]}